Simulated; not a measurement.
{"formula": "Na2Ga2TeSe3", "space_group": "C2", "property": "electric field gradients and quadrupole couplings", "method": {"name": "r²SCAN+rVV10", "program": "dft", "known_error": "In our tests on 74 crystals, 83 quadrupole couplings of various elements lay typically 10% from the measured ones, and within 25% four times in five, though small ones can be far off."}, "notes": ["The gradients are for atoms at rest. Vzz is the tensor's principal value of largest size. A coupling is the size of eQVzz/h, for the isotope's tabulated quadrupole moment Q (Stone, IAEA, INDC(NDS)-0833, 2021). A site's number counts its element's sites in the structure's order.", "Spin–orbit coupling is left out, which can move the gradients at and beside Te. In our tests it moved some heavy elements' by next to nothing, and Bi's in Bi₂Se₃ by over half.", "The remaining notes are on the crystal's structure and ground state.", "The gap in r²SCAN+rVV10 is typically 20 to 30% too narrow, by our tests."], "caution": "Some of these results are doubtful; see the notes after them.", "values": {"sites": {"Na": {"Vzz_1e21_V_per_m2": 0.98, "asymmetry": 0.35, "isotope": "23Na", "quadrupole_coupling_size_MHz": 2.47, "highest_NQR_line_MHz": 1.26}, "Ga": {"Vzz_1e21_V_per_m2": 3.44, "asymmetry": 0.15, "Vzz_axis": "at 67° to its shortest bond (to Se)", "isotope": "69Ga", "quadrupole_coupling_size_MHz": 14.2, "highest_NQR_line_MHz": 7.13}, "Te": {"Vzz_1e21_V_per_m2": -31.9, "asymmetry": 0.95}, "Se1": {"Vzz_1e21_V_per_m2": -20.7, "asymmetry": 0.92}, "Se2": {"Vzz_1e21_V_per_m2": -23.6, "asymmetry": 0.83}}}, "structure": {"cell": {"a": 11.492, "b": 6.699, "c": 6.849, "beta": 123.91}, "sites": [["Na", "4c", 0.1492, 0, 0.8829], ["Ga", "4c", 0.1287, 0.4694, 0.3864], ["Te", "2a", 0, 0.6793, 0], ["Se", "2b", 0, 0.2759, 0.5], ["Se", "4c", 0.2497, 0.7195, 0.6875]], "relaxed_in": "r²SCAN+rVV10", "starting_structure": "a calculated one, made by putting other elements into a structure from the Materials Project or the Crystallography Open Database and relaxing it with the learned potential PET-OMat"}, "ground_state": {"method": "r²SCAN+rVV10", "program": "dft", "energy_above_hull_meV_per_atom": 16, "magnetic_order": "none"}, "notes_on_the_results": {"notes": ["By Löwdin's projections, Ga's p orbital along the axis of Vzz holds 0.58 electrons, and the two across it 0.61 each on average. These counts move charge from anions to cations, so they compare only between sites with like neighbours, and to about 0.03 electron. In our tests an imbalance of under 0.2 electron followed the gradient poorly.", "Where the asymmetry is near 1, Vzz's sign and axis say little."]}, "run_times": {"this_property": ["r²SCAN+rVV10 single point with electric field gradients (8 atoms, 180 k-points): 36 s on 4 vCPUs (Intel Xeon).", "r²SCAN+rVV10 single point (8 atoms, 180 k-points): 53 s on 4 vCPUs (Intel Xeon).", "Together these used 5.9 vCPU-minutes."]}}